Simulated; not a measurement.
{"formula": "CuGaTe2", "space_group": "I-42d", "property": "the elastic constants, and the bulk, shear and Young's moduli", "method": {"name": "small strains, starting from the crystal as relaxed in r²SCAN+D4", "program": "our DFT code", "run_in": "r²SCAN+D4", "as_run": ["Our DFT code strained the relaxed crystal, in r²SCAN+D4."], "in_general": "The cell is strained slightly along each independent direction, its atoms are relaxed, and the elastic constants are read from the stresses, in the ground state's own method and magnetic order. The moduli are Hill's means for a dense polycrystal at 0 K. They say how a perfect crystal gives at first, and nothing of when it yields or breaks. Our DFT code, VASP or ABINIT gives the forces and stresses, and our own scripts fit the constants to them. Outside our DFT code they also relax the atoms, and they correct VASP's stress for its cutoff."}, "notes": ["Our DFT code strained the relaxed crystal, in r²SCAN+D4."], "values": {"bulk_modulus_in_GPa": 57, "shear_modulus_in_GPa": 29, "Young's_modulus_in_GPa": 73}, "structure": {"cell": {"a": 6.005, "c": 11.96}, "sites": [["Cu", "4a", 0, 0, 0], ["Ga", "4b", 0, 0, 0.5], ["Te", "8d", 0.2385, 0.25, 0.125]], "relaxed_in": "r²SCAN+D4", "starting_structure": "a calculated one from the Materials Project"}, "notes_on_the_results": {"notes": ["Elastic constants in GPa (atoms relaxed under strains of about 1%, x along a and y in the plane of a and b): C₁₁ = 81.4, C₁₂ = 44.7, C₁₃ = 44.7, C₃₃ = 81.1, C₄₄ = 38.2, C₆₆ = 38.6.", "A polycrystal, by Hill's mean: bulk modulus 56.9 GPa, shear modulus 28.5 GPa, Young's modulus 73.3 GPa, Poisson's ratio 0.29.", "A scan of these strained cells with the program dftd4 found no sharp step in D4."]}, "run_times": {"this_calculation": ["Our DFT code, r²SCAN+D4 relaxation in a fixed cell for the elastic constants, 5 runs (8 atoms, 245 k-points): from 14 s (2 steps) to 47 s (4 steps) on 16 vCPUs, summing to 2.9 min.", "dftd4, D4 dispersion coefficients under strain (8 atoms): 1 s on 4 vCPUs (Intel Xeon).", "Together these used 47 vCPU-minutes."]}}